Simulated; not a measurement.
{"formula": "WN2", "space_group": "Fd-3m", "property": "point defect", "of": {"defect": "interstitial W"}, "method": {"name": "r²SCAN supercell at one k-point, searched from several starting structures in PBEsol, corrected for its size, and set against HSE06's band edges", "program": "VASP 6.6.1, with our DFT code for the band edges and the permittivity, and pydefect 0.10.1 for the correction"}, "notes": ["The band edges are HSE06's, by our DFT code, 1.4 eV apart. Aligned by the mean electrostatic potential, HSE06's valence-band top lies 0.37 eV below r²SCAN's, and its conduction-band bottom 0.14 eV above r²SCAN's, whose gap is 0.87 eV with the supercell's settings. These values leave out spin–orbit coupling, which narrows the ground state's gap by 0.05 eV. Unless it is said below, a deep level stays put while those edges move, so its depth changes by that edge's shift."], "caution": "Some of these results are doubtful; see the notes after them.", "structure": {"origin_choice": 2, "cell": {"a": 8.504}, "sites": [["W", "8a", 0.125, 0.125, 0.125], ["N", "16c", 0, 0, 0]], "relaxed_in": "r²SCAN", "starting_structure": "a calculated one from the Materials Project"}, "values": {"stable_charges": null, "transition_levels": null, "formation_energy_with_fermi_level_at_valence_band_top_eV": null, "formation_energy_with_fermi_level_in_mid_gap_eV": null}, "ground_state": {"method": "r²SCAN", "program": "our DFT code", "energy_above_hull_meV_per_atom": 166, "magnetic_order": "none"}, "notes_on_the_results": {"notes": ["Charges from +4 to +2 were calculated, in a supercell of 48 atoms whose images lie 12.0 Å apart. There, at one mean-value k-point, away from Γ, VASP relaxed two defect structures with PBEsol, and then, with r²SCAN, the best at each charge that the defect held. A relaxation stops, often at its first step in the second functional, once it is predicted to gain under 4 meV more in the first or 8 meV in the second, and that gain is counted. One that runs out of steps may have up to 50 meV left. The size correction (after Kumagai and Oba) uses a static permittivity of 24.", "The defect's levels aren't settled, since at a charge of +4 and +2 the whole cell rearranged. Started from the same rearrangement, the perfect supercell gains nothing that matters in PBEsol, so the rearrangement is the defect's own, and reaches too far for this cell.", "These further numbers aren't settled. States at a charge of +4 and +2 aren't counted, since the whole cell rearranged. If they are counted, then by r²SCAN's own states, at +4 and +2, (+4/+2) lies 0.55 eV below the conduction-band bottom. The formation energy in mid-gap is then 2.79 eV, under the conditions of growth that favour the defect most.", "The remaining notes are on the crystal's structure and ground state.", "The crystal's relaxation moved far from the starting structure.", "The crystal's relaxation began in space group I-42d with 6 atoms in the primitive cell, and ended within 0.03 Å of the higher symmetry of space group Fd-3m.", "Another structure of this formula, one from the Materials Project in space group P6_3/mmc, lies 59 meV per atom below the crystal.", "At its size, the gap in r²SCAN is typically 20 to 40% too narrow, by our tests, and can be under half the real one."], "on_the_method": {"known_error": "This sort of defect wasn't checked systematically, but donors' levels deeper than 0.1 eV were 0.4 eV from measured ones on average, and anion vacancies' 0.6 eV; formation energies were 0.5 eV off for Schottky and Frenkel pairs, nearly all in halides, and a like calculation of neutral oxygen vacancies was 0.8 eV off."}}, "run_times": {"this_property": ["Our DFT code, r²SCAN single point (6 atoms, 6×6×6 k-mesh): 8 s on 4 vCPUs (AMD EPYC).", "Our DFT code, HSE06 single point with band energies (6 atoms, 5×5×5 k-mesh, bands at 1 k-point): 33 s on 16 vCPUs (AMD EPYC).", "Our DFT code, HSE06 single point (6 atoms, 5×5×5 k-mesh): 28 s on 16 vCPUs (AMD EPYC).", "Our DFT code, r²SCAN single point with band energies (6 atoms, 5×5×5 k-mesh, bands at 4 k-points): 5 s on 4 vCPUs (AMD EPYC).", "Our DFT code, r²SCAN DFPT Γ-point phonons, permittivity and Born charges with their ground state (6 atoms, 5×5×5 k-mesh, 8×8×8 k-mesh for the density and further k-points of its own for the field's response): 36 s on 16 vCPUs (AMD EPYC).", "pydefect, finite-size charge corrections, 4 runs: 2 to 3 s each on 4 vCPUs (AMD EPYC), summing to 9 s.", "Its runs, timed or not, include those on the perfect crystal, and any on an element, but not those behind its hull of competing phases."]}}